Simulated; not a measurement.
{"formula": "YVO4", "space_group": "Cmcm", "property": "point defect", "of": {"defect": "V on Y's site"}, "method": {"name": "HSE06 supercell at one k-point, with the atoms held where r²SCAN left them after a search in PBEsol, and corrected for its size", "program": "VASP 6.6.1, with our DFT code for the band gap and the permittivities, and pydefect 0.10.1 for the correction"}, "notes": ["Charges from +2 to −4 were calculated, in a supercell of 72 atoms whose images lie 9.7 Å apart. There, at one mean-value k-point, away from Γ, VASP relaxed 36 defect structures with PBEsol, and then, with r²SCAN, the best at each charge that the defect held. A relaxation stops, often at its first step in the second functional, once it is predicted to gain under 4 meV more in the first or 8 meV in the second, and that gain is counted. One that runs out of steps may have up to 50 meV left. The size correction (after Kumagai and Oba) uses a static permittivity of 9.8 to 16.8 by axis.", "Only the nearest neighbours are listed, so longer bonds may be left out.", "In such a compound of V, HSE06's gap may be too wide as well as too narrow, and the levels' depths err with it.", "The remaining notes are on the crystal's structure and ground state.", "In our tests on thirteen oxides of pentavalent V, the gap in r²SCAN was from 13% narrower than the measured one to 30% wider, and more often wider."], "caution": "Some of these results are doubtful; see the notes after them.", "values": {"host_band_gap_eV": 4.88, "stable_charges": null, "transition_levels": [{"charges": "+2/+1", "above_valence_band_eV": null, "below_conduction_band_eV": null}, {"charges": "+1/0", "above_valence_band_eV": null, "below_conduction_band_eV": null}, {"charges": "0/-1", "above_valence_band_eV": null, "below_conduction_band_eV": null}, {"charges": "-1/-4", "above_valence_band_eV": null, "below_conduction_band_eV": null}]}, "structure": {"cell": {"a": 5.781, "b": 8.639, "c": 7.165}, "sites": [["Y", "4a", 0, 0, 0], ["V", "4c", 0, 0.3648, 0.25], ["O", "8f", 0, 0.2555, 0.0582], ["O", "8g", 0.2452, 0.9757, 0.25]], "relaxed_in": "r²SCAN", "starting_structure": "a calculated one from the Open Quantum Materials Database"}, "ground_state": {"method": "r²SCAN", "program": "our DFT code", "energy_above_hull_meV_per_atom": 97, "magnetic_order": "none"}, "notes_on_the_results": {"notes": ["VASP then ran HSE06 on six of the defect's structures and on the perfect cell, with the atoms held. Those are the states that were stable in r²SCAN or might become so, with any other spin that lay lowest in PBEsol but that neither of the two could hold, and the hybrid hasn't tested any other charge. The valence-band top is the perfect cell's highest level, moved by r²SCAN's step from its k-point to the true top, and the gap of 4.9 eV is HSE06's by our DFT code.", "As the Fermi level rises through the gap, the defect's charge seems to go from +2 to +1, then 0, then −1, then −4. (+2/+1) isn't settled, and came out 1.10 eV above the valence-band top and 3.78 eV below the conduction-band bottom. (+1/0) isn't settled, and came out 2.34 eV above the valence-band top and 2.54 eV below the conduction-band bottom. (0/−1) isn't settled, and came out 4.05 eV above the valence-band top and 0.83 eV below the conduction-band bottom. (−1/−4) isn't settled: at a charge of −2, a further hole may well be held like the one before it, but this method can't show by how much. The charge of −1 may not be stable at all, since the state at a charge of −3 may lie lower.", "Counting from the valence-band top, the study from r²SCAN's energies, in the same gap, has (+2/+1) at 1.67 eV; (+1/0) at 2.68 eV; (0/−1) at 3.76 eV.", "At a charge of +2, it has 6 O at 1.85 to 1.96 Å, where Y had 6 O at 2.25 to 2.29 Å. At a charge of +1, with one unpaired electron and 88% of the atoms' spin on one V, it has 6 O at 1.86 to 2.04 Å, where Y had 6 O at 2.25 to 2.29 Å. At a charge of 0, with two unpaired electrons and 88% of the atoms' spin on one V, it has 6 O at 1.96 to 2.08 Å, where Y had 6 O at 2.25 to 2.29 Å. At a charge of −1, with three unpaired electrons and 72% of the atoms' spin on one V, it has 6 O at 1.99 to 2.13 Å, where Y had 6 O at 2.25 to 2.29 Å. At a charge of −4, with two unpaired electrons and 40% of the atoms' spin on one V, it has 6 O at 1.97 to 2.11 Å, where Y had 6 O at 2.25 to 2.29 Å.", "At a charge of −2 the run of a structure that isn't among the stable ones in r²SCAN didn't finish soundly, and is left out.", "At a charge of −4, HSE06 leaves a force of 3.1 eV/Å, net of any in the perfect cell, on an atom, so that state might gain up to some tenths of an eV by relaxing.", "Where V has a partly filled d or f shell, its levels are less sure, since its structures and spins come from semilocal functionals, and a hybrid too can misplace such a shell. At a charge of −2 a state with two unpaired electrons lay lowest in PBEsol, but had some of its charge in a band. So the one that was kept, with no unpaired electrons, may be an excited state, and that charge more stable than it seems. At a charge of −4 the host's own atoms have taken moments in the hybrid, which the runs without spin lack. That can make it far too stable, so these levels and energies can't be trusted.", "These further numbers aren't settled. By HSE06's own states, at +2, +1, 0, −1 and −4, (−1/−4) lies 0.42 eV below the conduction-band bottom.", "The remaining notes are on the crystal's structure and ground state.", "The crystal lies 97 meV per atom above another structure of this formula, a measured one (COD 9009764) in space group I4_1/amd."], "on_the_method": {"known_error": "This sort of defect wasn't checked systematically, but donors' levels deeper than 0.1 eV were 0.3 eV from measured ones on average, and anion vacancies' 0.5 eV."}}, "run_times": {"this_property": ["Our DFT code, r²SCAN single point (12 atoms, 48 k-points): 8 s on 4 vCPUs (Intel Xeon).", "Our DFT code, HSE06 single point with band energies (12 atoms, 32 k-points, bands at 1 k-point): 20 s on 16 vCPUs (AMD EPYC).", "Our DFT code, r²SCAN single point with band energies (12 atoms, 120 k-points, bands at 4 k-points): 14 s on 4 vCPUs (Intel Xeon).", "Our DFT code, r²SCAN DFPT Γ-point phonons, permittivity and Born charges with their ground state (12 atoms, 48 k-points, further k-points of its own for the field's response): 18 s on 16 vCPUs (AMD EPYC).", "pydefect, finite-size charge corrections, 40 runs: 2 to 4 s each on 4 vCPUs, summing to 2.0 min.", "Its runs, timed or not, include those on the perfect crystal, and the semilocal search for the defect's structures."]}}